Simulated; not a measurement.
{"material": "Cu on CdSe(000-1)", "family": "semiconductors under one contact", "design": {"semiconductor": "CdSe", "face": "(000-1)", "contact": "Cu"}, "name": "Cu on CdSe(000-1)", "semiconductor": "CdSe", "semiconductor_face": "(000-1)", "contact": "Cu", "contact_structure": "fcc", "contact_space_group": "Fm-3m", "spin": "none, so any magnetic order is left out", "terminating_element": null, "segregated_element": null, "method": "Periodic cells of alternating semiconductor and contact, each with two interfaces and its own orientation of the contact, which takes the strain. The learned potential PET-MAD chose each cell's endings and arrangement. Our DFT code then relaxed all but the semiconductor's middle in r²SCAN (PAW, 480 eV). A barrier joins r²SCAN's Fermi level to the bulk's HSE06 band edges through the electrostatic potential in that middle, with spin–orbit coupling in the valence edge. It is the named face's, and the interface energy is the mean of that face's and the opposite one's. The interface energy is against the bulk semiconductor and the strained contact, whose strain energy is the learned potential's, at the chemical potentials given, which are in the middle of any range that is left free, and against the pure element for any added atoms. That with no reservoir has each cell at the potentials that favour it least, of those that the two crystals allow. A relaxation has settled once its forces are under 0.12 eV/Å and the next step promises under 0.03 eV, or once they are under 0.35 eV/Å and two steps have gained under 0.03 eV.", "check_against_measurements": {"summary": "The calculated electron barriers were compared with 84 published values, for cleanly laid metals and a few silicides on 16 semiconductors, and their difference between two semiconductors under one contact was 0.42 eV off (root mean square), or 0.38 eV without two partly finished cases. Diamond, SiC, GaN and ZnO were then set aside, as their barriers had been 0.6 to 1.2 eV off in separate checks of changing the contact, and on the other eleven it was 0.30 eV off, against 0.58 eV for predicting none, with barriers that were 0.16 eV too low on average, and nearly 0.4 eV on ZnS, ZnTe and CdTe. The difference between two contacts on one III–V crystal was worse than predicting none, and so was that between two nitrides or other such compounds on Si or Ge. On Ge, counting a later comparison, six of the seven contacts that were calculated under 0.35 eV measure 0.49 to 0.60. The ordered alloys, InAs, GaSb, AlSb, AlP, BP, BAs, BeTe, CdSe, the polar faces of CdS, compound contacts on any of these but Si and Ge, hole barriers, interface energies and the effect of changing the face are unchecked.", "properties": {"electron barrier": {"bar": "missed, with an error in a change of 0.42 eV, against a bar of 0.40 and 1.50 for predicting no change, once two partly finished cases are counted", "least_change_taken_as_resolved": "0.45 eV"}}, "failed": {"a barrier's change between two contacts on one III–V crystal": "an error in a change of 0.22 eV, against a bar of 0.40 and 0.17 for predicting no change", "a barrier's change between two nitrides or other such compounds on Si or Ge": "an error in a change of 0.36 eV, against a bar of 0.40 and 0.26 for predicting no change"}}, "notes": ["on this polar face the barrier is rough, as the potential's slope in the semiconductor's middle is followed in a straight line to the face", "every interface is clean and at 0 K; the search lets the outer 3 to 4 Å of each crystal mix, which for a reactive metal can take up most or all of the contact, as that may be only 11 Å thick", "the search is short and can miss the lowest arrangement, and the barriers have no image lowering or band bending", "the k-mesh is shifted to leave out the zone's centre, so states at a band's very edge aren't sampled; a negative barrier means that the Fermi level lies in the band, and its size is rough", "VASP supplied the band edges' small steps from the k-mesh to the true extrema, and the spin–orbit shift", "the search could add or remove outer atoms, so the element that meets the contact needn't be the one that usually ends this face"], "caution": "Some of these results are doubtful; see the notes after them.", "electron_barrier_eV": -0.15, "hole_barrier_eV": 1.56, "hse06_band_gap_eV": 1.41, "interface_energy_J_per_m2": 0.97, "interface_energy_with_no_reservoir_J_per_m2": 1.39, "values_are": "means over the cells", "cells_without_a_result": 0, "barrier_standard_error_eV": 0.17, "barrier_standard_error_is": "from these cells' scatter", "chemical_potentials_against_the_elements_eV": {"Cd": -0.76, "Se": -0.76, "Cu": 0.0}, "cells": [{"contact_face": "(111)", "contact_strains_percent": [-0.8, -0.8], "area_angstrom2": 49.1, "formula": "Cd21Cu64Se24", "electron_barrier_eV": -0.32, "hole_barrier_eV": 1.74, "interface_energy_J_per_m2": 0.94, "rough_electron_barrier_at_the_opposite_face_eV": -0.13, "k_mesh": [4, 4, 1], "largest_force_eV_per_angstrom": 0.041, "relaxation_settled": true, "thickest_mixed_layer_angstrom": 0.1, "contact_atoms": 64, "contact_atoms_over_3.6_angstrom_from_the_semiconductors": 45, "structure_from_the_learned_potential": {"lattice_angstrom": [[6.519, 3.764, 0.0], [-6.519, 3.764, 0.0], [-0.007, 0.003, 41.339]], "species": ["Cu", "Cu", "Cu", "Cu", "Cu", "Cu", "Cu", "Cu", "Cu", "Cu", "Cu", "Cu", "Cu", "Cu", "Cu", "Cu", "Cu", "Cu", "Se", "Se", "Se", "Cu", "Cd", "Cd", "Cd", "Se", "Se", "Se", "Cd", "Cd", "Cd", "Se", "Se", "Se", "Cd", "Cd", "Cd", "Se", "Se", "Se", "Cd", "Cd", "Cd", "Se", "Se", "Se", "Cd", "Cd", "Cd", "Se", "Se", "Se", "Cd", "Cd", "Cd", "Se", "Se", "Se", "Cd", "Cd", "Cd", "Se", "Se", "Se", "Cu", "Cu", "Cu", "Cu", "Cu", "Cu", "Cu", "Cu", "Cu", "Cu", "Cu", "Cu", "Cu", "Cu", "Cu", "Cu", "Cu", "Cu", "Cu", "Cu", "Cu", "Cu", "Cu", "Cu", "Cu", "Cu", "Cu", "Cu", "Cu", "Cu", "Cu", "Cu", "Cu", "Cu", "Cu", "Cu", "Cu", "Cu", "Cu", "Cu", "Cu", "Cu", "Cu", "Cu", "Cu"], "cartesian_positions_angstrom": [[0.729, 3.747, -15.968], [-1.435, 5.011, -15.968], [0.741, 6.253, -15.967], [2.92, 5.02, -15.954], [-1.428, 2.475, -15.954], [5.062, 3.75, -15.954], [2.918, 2.484, -15.936], [-3.623, 3.746, -15.936], [0.741, 1.252, -15.936], [-0.689, 3.724, -13.944], [1.469, 5.037, -13.942], [-0.748, 6.247, -13.942], [-5.032, 3.752, -13.879], [-2.904, 5.025, -13.881], [1.449, 2.468, -13.882], [3.636, 3.765, -13.875], [-2.874, 2.484, -13.877], [-0.727, 1.232, -13.876], [-2.128, 3.8, -11.942], [2.12, 3.756, -11.944], [0.033, 7.453, -11.942], [0.007, 4.999, -11.872], [2.187, 3.765, -9.256], [-2.181, 3.765, -9.253], [0.003, 0.017, -9.253], [2.175, 1.261, -8.432], [-2.171, 1.26, -8.434], [0.003, 5.024, -8.443], [2.173, 1.255, -5.757], [-2.173, 1.255, -5.757], [0.0, 5.018, -5.757], [-2.173, 3.764, -4.877], [0.0, 0.0, -4.877], [2.173, 3.764, -4.877], [-2.173, 3.764, -2.212], [0.0, 0.0, -2.212], [2.173, 3.764, -2.212], [2.173, 1.255, -1.332], [-2.173, 1.255, -1.332], [0.0, 5.018, -1.332], [2.173, 1.255, 1.332], [-2.173, 1.255, 1.332], [0.0, 5.018, 1.332], [-2.173, 3.764, 2.212], [0.0, 0.0, 2.212], [2.173, 3.764, 2.212], [-2.173, 3.764, 4.877], [0.0, 0.0, 4.877], [2.173, 3.764, 4.877], [2.173, 1.255, 5.757], [-2.173, 1.255, 5.757], [0.0, 5.018, 5.757], [2.175, 1.253, 8.388], [-2.172, 1.253, 8.388], [0.002, 5.016, 8.388], [0.002, -0.002, 9.299], [-2.171, 3.762, 9.3], [2.175, 3.762, 9.301], [0.011, 7.511, 11.913], [-2.162, 3.747, 11.915], [2.184, 3.747, 11.916], [0.01, 5.004, 12.872], [-4.336, 5.003, 12.872], [4.357, 5.003, 12.872], [-0.709, 6.251, 15.039], [3.635, 3.757, 15.038], [1.464, 2.487, 15.039], [1.45, 5.002, 15.039], [-5.057, 3.757, 15.039], [-2.882, 2.487, 15.039], [-2.896, 5.002, 15.039], [-0.723, 1.238, 15.039], [-0.711, 3.757, 15.039], [-2.164, 6.259, 17.06], [2.183, 6.259, 17.06], [0.01, 2.495, 17.06], [2.183, 3.75, 17.065], [0.01, 7.514, 17.066], [-2.163, 3.75, 17.066], [0.01, 5.005, 17.134], [-4.336, 5.005, 17.133], [4.356, 5.005, 17.132], [-1.436, 2.503, 19.152], [-3.611, 3.744, 19.154], [2.897, 5.006, 19.151], [0.724, 1.243, 19.153], [0.737, 6.268, 19.154], [0.736, 3.743, 19.154], [5.082, 3.744, 19.152], [-1.45, 5.007, 19.154], [2.91, 2.503, 19.154], [-2.889, 2.497, 21.229], [-5.065, 3.754, 21.234], [1.456, 5.004, 21.229], [-0.718, 1.241, 21.228], [-0.717, 6.262, 21.23], [-0.72, 3.752, 21.23], [3.627, 3.753, 21.228], [-2.892, 5.004, 21.234], [1.458, 2.497, 21.234], [2.18, 6.263, 23.302], [0.004, 7.519, 23.328], [0.005, 5.006, 23.296], [4.352, 5.006, 23.302], [-2.17, 6.261, 23.301], [-2.17, 3.748, 23.328], [2.183, 3.751, 23.328], [-4.341, 5.006, 23.316], [0.006, 2.494, 23.301]]}, "structure_relaxed_in_r2scan": {"lattice_angstrom": [[6.519, 3.764, 0.0], [-6.519, 3.764, 0.0], [0.099, 0.031, 41.36]], "species": ["Cu", "Cu", "Cu", "Cu", "Cu", "Cu", "Cu", "Cu", "Cu", "Cu", "Cu", "Cu", "Cu", "Cu", "Cu", "Cu", "Cu", "Cu", "Se", "Se", "Se", "Cu", "Cd", "Cd", "Cd", "Se", "Se", "Se", "Cd", "Cd", "Cd", "Se", "Se", "Se", "Cd", "Cd", "Cd", "Se", "Se", "Se", "Cd", "Cd", "Cd", "Se", "Se", "Se", "Cd", "Cd", "Cd", "Se", "Se", "Se", "Cd", "Cd", "Cd", "Se", "Se", "Se", "Cd", "Cd", "Cd", "Se", "Se", "Se", "Cu", "Cu", "Cu", "Cu", "Cu", "Cu", "Cu", "Cu", "Cu", "Cu", "Cu", "Cu", "Cu", "Cu", "Cu", "Cu", "Cu", "Cu", "Cu", "Cu", "Cu", "Cu", "Cu", "Cu", "Cu", "Cu", "Cu", "Cu", "Cu", "Cu", "Cu", "Cu", "Cu", "Cu", "Cu", "Cu", "Cu", "Cu", "Cu", "Cu", "Cu", "Cu", "Cu", "Cu", "Cu"], "cartesian_positions_angstrom": [[0.729, 3.74, -15.978], [-1.44, 4.998, -15.975], [0.736, 6.248, -15.975], [2.917, 5.006, -15.964], [-1.432, 2.467, -15.961], [5.06, 3.744, -15.96], [2.914, 2.476, -15.943], [-3.625, 3.738, -15.946], [0.738, 1.24, -15.94], [-0.67, 3.723, -13.956], [1.476, 5.055, -13.945], [-0.742, 6.244, -13.95], [-5.011, 3.761, -13.889], [-2.897, 5.041, -13.877], [1.456, 2.469, -13.89], [3.655, 3.771, -13.884], [-2.866, 2.481, -13.887], [-0.721, 1.244, -13.864], [-2.114, 3.794, -11.946], [2.138, 3.745, -11.948], [0.074, 7.434, -11.943], [0.019, 4.987, -11.891], [2.182, 3.77, -9.281], [-2.189, 3.769, -9.279], [-0.004, 0.027, -9.28], [2.171, 1.267, -8.404], [-2.176, 1.266, -8.407], [-0.002, 5.03, -8.415], [2.173, 1.255, -5.757], [-2.173, 1.255, -5.757], [0.0, 5.018, -5.757], [-2.173, 3.764, -4.877], [0.0, 0.0, -4.877], [2.173, 3.764, -4.877], [-2.173, 3.764, -2.212], [0.0, 0.0, -2.212], [2.173, 3.764, -2.212], [2.173, 1.255, -1.332], [-2.173, 1.255, -1.332], [0.0, 5.018, -1.332], [2.173, 1.255, 1.332], [-2.173, 1.255, 1.332], [0.0, 5.018, 1.332], [-2.173, 3.764, 2.212], [0.0, 0.0, 2.212], [2.173, 3.764, 2.212], [-2.173, 3.764, 4.877], [0.0, 0.0, 4.877], [2.173, 3.764, 4.877], [2.173, 1.255, 5.757], [-2.173, 1.255, 5.757], [0.0, 5.018, 5.757], [2.171, 1.245, 8.406], [-2.177, 1.242, 8.406], [-0.002, 5.006, 8.406], [-0.003, -0.014, 9.268], [-2.176, 3.749, 9.269], [2.17, 3.75, 9.276], [-0.006, 7.501, 11.922], [-2.18, 3.736, 11.923], [2.166, 3.738, 11.932], [-0.013, 4.993, 12.851], [-4.355, 4.988, 12.85], [4.34, 4.991, 12.852], [-0.749, 6.254, 15.048], [3.592, 3.74, 15.051], [1.423, 2.491, 15.046], [1.423, 5.002, 15.057], [-5.099, 3.741, 15.051], [-2.923, 2.491, 15.047], [-2.924, 5.002, 15.056], [-0.751, 1.239, 15.057], [-0.752, 3.74, 15.052], [-2.192, 6.257, 17.084], [2.154, 6.258, 17.084], [-0.018, 2.494, 17.084], [2.151, 3.748, 17.085], [-0.021, 7.512, 17.086], [-2.195, 3.748, 17.086], [-0.019, 5.005, 17.139], [-4.365, 5.005, 17.138], [4.327, 5.005, 17.136], [-1.44, 2.504, 19.17], [-3.616, 3.745, 19.171], [2.899, 5.008, 19.172], [0.726, 1.244, 19.174], [0.733, 6.268, 19.173], [0.73, 3.745, 19.172], [5.076, 3.745, 19.169], [-1.448, 5.008, 19.175], [2.905, 2.505, 19.171], [-2.865, 2.5, 21.243], [-5.044, 3.758, 21.251], [1.472, 5.008, 21.243], [-0.701, 1.245, 21.243], [-0.693, 6.266, 21.244], [-0.699, 3.756, 21.247], [3.649, 3.757, 21.246], [-2.877, 5.008, 21.247], [1.48, 2.5, 21.246], [2.231, 6.267, 23.303], [0.056, 7.529, 23.334], [0.057, 5.018, 23.304], [4.404, 5.018, 23.31], [-2.118, 6.267, 23.306], [-2.117, 3.76, 23.333], [2.234, 3.762, 23.328], [-4.29, 5.018, 23.325], [0.058, 2.5, 23.306]]}}, {"contact_face": "(311)", "contact_strains_percent": [3.6, -0.8], "area_angstrom2": 65.4, "formula": "Cd28Cu69Se33", "electron_barrier_eV": 0.02, "hole_barrier_eV": 1.39, "interface_energy_J_per_m2": 0.99, "rough_electron_barrier_at_the_opposite_face_eV": -0.08, "k_mesh": [4, 4, 1], "largest_force_eV_per_angstrom": 0.045, "relaxation_settled": true, "thickest_mixed_layer_angstrom": 0.2, "contact_atoms": 69, "contact_atoms_over_3.6_angstrom_from_the_semiconductors": 42, "structure_from_the_learned_potential": {"lattice_angstrom": [[6.519, 3.764, 0.0], [-4.346, 7.528, 0.0], [3.376, -2.522, 39.465]], "species": ["Cu", "Cu", "Cu", "Cu", "Cu", "Cu", "Cu", "Cu", "Cu", "Cu", "Cu", "Cu", "Cu", "Cu", "Cu", "Cu", "Cu", "Cu", "Cu", "Cu", "Cu", "Cu", "Se", "Se", "Se", "Se", "Cd", "Cd", "Cd", "Cd", "Se", "Se", "Se", "Se", "Cd", "Cd", "Cd", "Cd", "Se", "Se", "Se", "Se", "Cd", "Cd", "Cd", "Cd", "Se", "Se", "Se", "Se", "Cd", "Cd", "Cd", "Cd", "Se", "Se", "Se", "Se", "Cd", "Cd", "Cd", "Cd", "Se", "Se", "Se", "Se", "Cd", "Cd", "Cd", "Cd", "Se", "Se", "Se", "Se", "Cd", "Cd", "Cd", "Cd", "Se", "Se", "Se", "Se", "Cu", "Cu", "Cu", "Cu", "Cu", "Se", "Cu", "Cu", "Cu", "Cu", "Cu", "Cu", "Cu", "Cu", "Cu", "Cu", "Cu", "Cu", "Cu", "Cu", "Cu", "Cu", "Cu", "Cu", "Cu", "Cu", "Cu", "Cu", "Cu", "Cu", "Cu", "Cu", "Cu", "Cu", "Cu", "Cu", "Cu", "Cu", "Cu", "Cu", "Cu", "Cu", "Cu", "Cu", "Cu", "Cu", "Cu", "Cu"], "cartesian_positions_angstrom": [[-0.886, 5.29, -15.976], [4.539, 3.404, -15.968], [2.369, 2.143, -15.971], [0.192, 0.923, -15.974], [3.435, 7.811, -15.98], [1.294, 6.537, -15.976], [3.354, 5.476, -15.019], [-2.088, 7.351, -15.031], [-0.998, 2.959, -14.974], [2.271, 9.861, -14.981], [0.098, 8.605, -14.914], [1.177, 4.211, -14.911], [-0.012, 6.238, -13.887], [3.284, 3.121, -13.882], [-2.204, 5.105, -13.871], [5.362, 4.451, -13.866], [1.101, 1.827, -13.789], [2.202, 7.482, -13.79], [-0.212, 3.877, -12.811], [1.083, 9.638, -12.813], [3.204, 5.354, -12.582], [-1.9, 7.432, -12.595], [4.111, 7.404, -11.962], [-4.125, 7.658, -11.961], [1.938, 3.503, -11.922], [0.335, 7.589, -11.92], [6.512, 3.823, -9.28], [-2.211, 3.8, -9.279], [2.186, 3.73, -9.227], [0.047, 7.507, -9.224], [2.17, 8.845, -8.425], [2.204, 1.224, -8.424], [4.329, 5.045, -8.45], [-0.005, 4.994, -8.448], [2.173, 8.782, -5.757], [2.173, 1.255, -5.757], [4.346, 5.018, -5.757], [0.0, 5.018, -5.757], [4.346, 7.528, -4.877], [0.0, 7.528, -4.877], [0.0, 0.0, -4.877], [2.173, 3.764, -4.877], [4.346, 7.528, -2.212], [0.0, 7.528, -2.212], [0.0, 0.0, -2.212], [2.173, 3.764, -2.212], [2.173, 8.782, -1.332], [2.173, 1.255, -1.332], [4.346, 5.018, -1.332], [0.0, 5.018, -1.332], [2.173, 8.782, 1.332], [2.173, 1.255, 1.332], [4.346, 5.018, 1.332], [0.0, 5.018, 1.332], [4.346, 7.528, 2.212], [0.0, 7.528, 2.212], [0.0, 0.0, 2.212], [2.173, 3.764, 2.212], [4.346, 7.528, 4.877], [0.0, 7.528, 4.877], [0.0, 0.0, 4.877], [2.173, 3.764, 4.877], [2.173, 8.782, 5.757], [2.173, 1.255, 5.757], [4.346, 5.018, 5.757], [0.0, 5.018, 5.757], [2.139, 8.781, 8.394], [2.216, 1.269, 8.403], [4.325, 4.997, 8.397], [0.026, 5.005, 8.425], [4.313, 7.517, 9.233], [0.018, 0.013, 9.246], [0.006, 7.516, 9.33], [2.194, 3.75, 9.365], [0.002, -0.012, 11.857], [4.237, 7.446, 11.852], [0.037, 7.493, 11.995], [2.248, 3.844, 12.043], [-0.106, 4.93, 12.654], [-2.15, 8.769, 12.893], [2.146, 8.842, 12.935], [4.488, 5.025, 12.986], [1.306, 9.96, 14.928], [-3.167, 7.689, 14.94], [4.461, 6.747, 14.941], [-0.127, 4.486, 14.97], [-1.007, 8.944, 15.003], [2.111, 5.753, 15.087], [4.416, 4.453, 15.882], [3.318, 8.972, 15.976], [2.124, 3.4, 16.038], [1.015, 7.756, 16.042], [-0.008, 2.117, 16.047], [-1.163, 6.563, 16.052], [2.096, 11.038, 17.017], [-0.084, 9.79, 17.051], [-1.239, 4.117, 17.078], [-2.296, 8.604, 17.092], [3.146, 6.642, 17.111], [0.873, 5.409, 17.158], [5.21, 5.535, 18.125], [1.97, 8.717, 18.146], [-2.399, 6.212, 18.147], [3.063, 4.298, 18.156], [0.852, 3.074, 18.174], [-0.243, 7.494, 18.178], [-0.356, 5.136, 19.235], [1.832, 6.392, 19.238], [2.935, 2.011, 19.222], [4.009, 7.628, 19.215], [5.129, 3.237, 19.197], [0.763, 0.735, 19.207], [1.729, 4.081, 20.27], [3.911, 5.322, 20.26], [0.647, 8.467, 20.274], [-0.45, 2.803, 20.266], [2.826, 9.714, 20.276], [-1.53, 7.216, 20.284], [3.794, 3.021, 21.341], [5.966, 4.264, 21.34], [2.702, 7.409, 21.354], [1.618, 1.765, 21.353], [-1.648, 4.893, 21.363], [0.526, 6.155, 21.357], [1.5, 9.464, 22.386], [-2.832, 6.97, 22.381], [4.761, 6.331, 22.39], [-0.656, 8.231, 22.398], [0.418, 3.824, 22.366], [2.616, 5.087, 22.377]]}, "structure_relaxed_in_r2scan": {"lattice_angstrom": [[6.519, 3.764, 0.0], [-4.346, 7.528, 0.0], [3.393, -2.536, 39.493]], "species": ["Cu", "Cu", "Cu", "Cu", "Cu", "Cu", "Cu", "Cu", "Cu", "Cu", "Cu", "Cu", "Cu", "Cu", "Cu", "Cu", "Cu", "Cu", "Cu", "Cu", "Cu", "Cu", "Se", "Se", "Se", "Se", "Cd", "Cd", "Cd", "Cd", "Se", "Se", "Se", "Se", "Cd", "Cd", "Cd", "Cd", "Se", "Se", "Se", "Se", "Cd", "Cd", "Cd", "Cd", "Se", "Se", "Se", "Se", "Cd", "Cd", "Cd", "Cd", "Se", "Se", "Se", "Se", "Cd", "Cd", "Cd", "Cd", "Se", "Se", "Se", "Se", "Cd", "Cd", "Cd", "Cd", "Se", "Se", "Se", "Se", "Cd", "Cd", "Cd", "Cd", "Se", "Se", "Se", "Se", "Cu", "Cu", "Cu", "Cu", "Cu", "Se", "Cu", "Cu", "Cu", "Cu", "Cu", "Cu", "Cu", "Cu", "Cu", "Cu", "Cu", "Cu", "Cu", "Cu", "Cu", "Cu", "Cu", "Cu", "Cu", "Cu", "Cu", "Cu", "Cu", "Cu", "Cu", "Cu", "Cu", "Cu", "Cu", "Cu", "Cu", "Cu", "Cu", "Cu", "Cu", "Cu", "Cu", "Cu", "Cu", "Cu", "Cu", "Cu"], "cartesian_positions_angstrom": [[-0.881, 5.29, -15.97], [4.542, 3.396, -15.966], [2.364, 2.142, -15.967], [0.19, 0.916, -15.973], [3.445, 7.804, -15.987], [1.292, 6.545, -15.98], [3.354, 5.466, -15.019], [-2.08, 7.348, -15.02], [-0.997, 2.948, -14.974], [2.285, 9.837, -14.996], [0.089, 8.602, -14.93], [1.182, 4.211, -14.932], [-0.001, 6.245, -13.886], [3.286, 3.11, -13.876], [-2.197, 5.104, -13.877], [5.359, 4.451, -13.872], [1.101, 1.825, -13.804], [2.207, 7.484, -13.821], [-0.199, 3.911, -12.851], [1.077, 9.65, -12.858], [3.212, 5.336, -12.582], [-1.862, 7.437, -12.587], [4.124, 7.383, -11.962], [-4.096, 7.652, -11.97], [1.93, 3.496, -11.909], [0.373, 7.597, -11.902], [6.514, 3.827, -9.306], [-2.214, 3.8, -9.305], [2.183, 3.729, -9.242], [0.05, 7.506, -9.241], [2.175, 8.848, -8.404], [2.209, 1.222, -8.401], [4.332, 5.044, -8.43], [-0.005, 4.99, -8.424], [2.173, 8.782, -5.757], [2.173, 1.255, -5.757], [4.346, 5.018, -5.757], [0.0, 5.018, -5.757], [4.346, 7.528, -4.877], [0.0, 7.528, -4.877], [0.0, 0.0, -4.877], [2.173, 3.764, -4.877], [4.346, 7.528, -2.212], [0.0, 7.528, -2.212], [0.0, 0.0, -2.212], [2.173, 3.764, -2.212], [2.173, 8.782, -1.332], [2.173, 1.255, -1.332], [4.346, 5.018, -1.332], [0.0, 5.018, -1.332], [2.173, 8.782, 1.332], [2.173, 1.255, 1.332], [4.346, 5.018, 1.332], [0.0, 5.018, 1.332], [4.346, 7.528, 2.212], [0.0, 7.528, 2.212], [0.0, 0.0, 2.212], [2.173, 3.764, 2.212], [4.346, 7.528, 4.877], [0.0, 7.528, 4.877], [0.0, 0.0, 4.877], [2.173, 3.764, 4.877], [2.173, 8.782, 5.757], [2.173, 1.255, 5.757], [4.346, 5.018, 5.757], [0.0, 5.018, 5.757], [2.142, 8.79, 8.407], [2.208, 1.268, 8.415], [4.327, 5.005, 8.412], [0.023, 5.002, 8.438], [4.314, 7.526, 9.221], [0.014, 0.015, 9.241], [0.003, 7.516, 9.299], [2.191, 3.749, 9.34], [0.004, 0.002, 11.875], [4.222, 7.494, 11.862], [0.023, 7.502, 11.978], [2.249, 3.831, 12.038], [-0.087, 4.943, 12.624], [-2.149, 8.772, 12.893], [2.119, 8.85, 12.922], [4.466, 5.062, 12.923], [1.312, 9.955, 14.949], [-3.162, 7.671, 14.951], [4.454, 6.722, 14.96], [-0.156, 4.495, 14.958], [-0.992, 8.918, 15.003], [2.102, 5.709, 15.101], [4.413, 4.438, 15.914], [3.324, 8.994, 16.003], [2.119, 3.385, 16.041], [1.025, 7.754, 16.055], [-0.013, 2.112, 16.048], [-1.164, 6.572, 16.067], [2.097, 11.037, 17.034], [-0.091, 9.786, 17.058], [-1.238, 4.114, 17.076], [-2.294, 8.606, 17.093], [3.136, 6.65, 17.109], [0.865, 5.424, 17.163], [5.2, 5.538, 18.137], [1.967, 8.712, 18.166], [-2.397, 6.218, 18.172], [3.059, 4.301, 18.165], [0.853, 3.074, 18.192], [-0.236, 7.498, 18.197], [-0.36, 5.143, 19.247], [1.835, 6.389, 19.239], [2.933, 2.019, 19.239], [4.01, 7.634, 19.226], [5.126, 3.246, 19.211], [0.763, 0.748, 19.226], [1.729, 4.077, 20.285], [3.905, 5.328, 20.279], [0.649, 8.471, 20.293], [-0.449, 2.8, 20.28], [2.831, 9.719, 20.286], [-1.525, 7.218, 20.298], [3.801, 3.021, 21.357], [5.97, 4.264, 21.352], [2.703, 7.404, 21.37], [1.628, 1.758, 21.371], [-1.643, 4.888, 21.383], [0.534, 6.158, 21.378], [1.52, 9.451, 22.395], [-2.826, 6.962, 22.398], [4.77, 6.324, 22.403], [-0.649, 8.225, 22.418], [0.43, 3.818, 22.381], [2.619, 5.074, 22.394]]}}], "notes_on_the_results": {"notes": ["in cells 1 and 2 the two interfaces together are rich in the semiconductor's anions, as the search could choose among a face's endings and add atoms; a real contact with fewer to draw on could have another barrier", "at electron barriers under 0.16 eV the Fermi level is inside r²SCAN's own conduction band, whose electrons may hold the barrier up", "the search could add or remove atoms at the chemical potentials given, as if from a reservoir, and the interface energy includes what that gained; had the two crystals been their only source, with pure elements left over, the same cells would give 1.39 J/m², or less if those elements reacted in turn", "the calculated gap is 0.2 to 0.4 eV narrower than the measured one"]}, "run_times": ["structure search with the learned potential PET-MAD, 3 runs (109 to 147 atoms): 583 to 848 s each on 16 vCPUs (AMD EPYC).", "r²SCAN relaxation in our DFT code, 2 runs (109 to 130 atoms): 126 to 400 s each on 16 vCPUs (AMD EPYC, Intel Xeon).", "r²SCAN single point in our DFT code (109 atoms): 829 s on 16 vCPUs (AMD EPYC).", "r²SCAN single point in our DFT code (130 atoms): 308 s on 16 vCPUs (AMD EPYC)."]}